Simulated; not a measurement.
{"series": "SiH4* + F* → SiH3* + HF* on PtSi(011)", "what_changes": "the layer that covers the face", "about": "These values are gathered from the members' own records, and the series may have further members that aren't given here. A pair of members is compared in the methods that have both. The methods disagree on it if two put it in opposite orders, each by more than any stated margin, and it's otherwise too close to tell if one is within that margin. Signs are counted likewise. A percentage is null where the mean size is within the margin. Agreement between methods doesn't show that they're right.", "quantities": [{"quantity": "the top above the reactants, in eV", "methods_and_checks": ["Plane-wave PAW DFT. rev-vdW-DF2 made the structures and vibrations, from starts that learned potentials proposed, and r²SCAN+rVV10, optB88-vdW and RPBE are single points on those structures. optB88-vdW is close kin to rev-vdW-DF2, so their agreement shows little. RPBE has no dispersion, so it binds large fragments too weakly, to the slab and to each other. A star marks what is adsorbed. Energies are electronic, with no zero-point energy unless they say so. PET-MAD ran with D3 dispersion. A covered cell keeps its whole layer, and no barrier to getting through that is counted. Against 15 barriers of small molecules on Ru, Rh, Ir and NiAl, derived from measurements (three are those of functionals that match molecular beams, one of them RPBE), the mean absolute error was 0.41 eV (46% of the mean size) in rev-vdW-DF2, 0.50 (55%) in r²SCAN+rVV10, 0.35 (39%) in optB88-vdW and 0.16 (18%) in RPBE. On average rev-vdW-DF2 put the 7 from the gas 0.56 eV (77%) too low, the 5 splittings on the surface 0.29 eV (31%) too low and the 3 recombinations 0.28 eV (22%) too high. In rev-vdW-DF2, 29 differences between them of over 0.2 eV (0.87 on average) were 58% off, and 86% had the right sign. So rev-vdW-DF2 missed our pass mark (0.2 eV and 25%, with differences under 50% off and 85% right in sign). RPBE met it. Trends between faces are barely tested. No measured case had a halogen, a precursor or a large ligand, or was on Mo or a silicide. That check is of clean faces. Among spectators only two values were checked, water's binding among O on Ru and CO's barrier to burning among O on Rh (with 0.44 of a layer, against the measured 0.5), and the mean absolute error was 0.18 eV (20% of the mean size) in rev-vdW-DF2, 0.33 (37%) in r²SCAN+rVV10, 0.18 (21%) in optB88-vdW and 0.27 (30%) in RPBE. These are too few for a pass."], "members": [{"member": "none", "rev-vdW-DF2": 1.85, "r²SCAN+rVV10": 1.88, "optB88-vdW": 2.02, "RPBE": 1.96}, {"member": "F*, 8 in the cell, or 5.1 a nm²", "note": "Its own record lists doubts.", "rev-vdW-DF2": 1.92, "r²SCAN+rVV10": 2.07, "optB88-vdW": 2.08, "RPBE": 2.15}], "agreement": {"margin": 0.05, "all methods but RPBE": {"on_each_member's_sign": {"agree": 2, "disagree": 0}, "on_each_pair's_order": {"agree": 1, "disagree": 0}}, "all methods": {"on_each_member's_sign": {"agree": 2, "disagree": 0}, "on_each_pair's_order": {"agree": 1, "disagree": 0}}, "r²SCAN+rVV10 against rev-vdW-DF2": {"on_each_member's_sign": {"agree": 2, "disagree": 0}, "on_each_pair's_order": {"agree": 1, "disagree": 0}, "mean_difference": 0.09, "mean_absolute_difference_as_percent_of_the_mean_size": 4.8, "mean_absolute_difference_in_changes_between_members_as_percent_of_their_mean_size": 171.4}, "optB88-vdW against rev-vdW-DF2": {"on_each_member's_sign": {"agree": 2, "disagree": 0}, "on_each_pair's_order": {"agree": 1, "disagree": 0}, "mean_difference": 0.165, "mean_absolute_difference_as_percent_of_the_mean_size": 8.8, "mean_absolute_difference_in_changes_between_members_as_percent_of_their_mean_size": 14.3}, "RPBE against rev-vdW-DF2": {"on_each_member's_sign": {"agree": 2, "disagree": 0}, "on_each_pair's_order": {"agree": 1, "disagree": 0}, "mean_difference": 0.17, "mean_absolute_difference_as_percent_of_the_mean_size": 9.0, "mean_absolute_difference_in_changes_between_members_as_percent_of_their_mean_size": 171.4}}}]}